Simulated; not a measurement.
{"film": "amorphous In–Zn oxide (In:Zn = 2:1)", "defect": "an oxygen vacancy", "method": "Plane-wave PAW DFT in VASP 6.6.1, with the potentials In_d, Ga_d_GW, Zn, O and H, at 450 eV, in a periodic amorphous cell of about 72 metal atoms, made self-consistent at the one k-point (¼, ¼, ¼). Each run begins with a rough one in PBEsol, which in a charged cell gives a BRMIX warning, as it starts from neutral atoms. Every run is a single point at a structure that r²SCAN relaxed in our DFT code, in a cell that a learned potential had quenched. A defect's structure is a minimum from a search about one site. It needn't be the lowest there, nor its charge the stable one. The cell has one defect for about 100 O, and a uniform background cancels any charge. Its O are matched to the perfect film's by the least movement, which also names any vacant site, and a distance from the defect is from the nearest of that site and its H. The O K edge is the absorption of X-rays by one O's 1s electron, in the dipole approximation, as the mean of three polarisations. The cell is made self-consistent, without spin, with a whole 1s electron or half of one taken from that O and from the cell, in the meta-GGA r²SCAN or LAK. With that density held, the empty levels are found at four special k-points. A line's energy is its level, plus the cost in total energy of the whole hole in the same functional, plus one constant for each method, which puts crystalline ZnO's highest peak at 537.6 eV, the median of seven published spectra, which span 1.1 eV. Lines are Gaussians, 1 eV wide at half height, and there are no vibrations or excitations of a second electron. Everything is for 528 to 548 eV. The edge is where the cross-section first reaches 0.25 Mb, the mean energy is weighted by it, and a peak is a maximum that stands out by 3% of the highest. An initial-state shift is the depth of r²SCAN's 1s level with no hole, less the mean in the perfect cell. For that, the levels of the half of the atoms that lie furthest from the defect are aligned with the perfect cell's. The O is the hydroxyl's, or at a vacancy the one within 4 Å whose level the vacancy changes most, up or down. It's compared with the O at the same site of the perfect film. A film's spectrum would be the mean over all its O. The initial-state shifts aren't corrected for the charged defect's periodic images or background. In, Ga and Zn count as bonded to O within 2.65, 2.35 and 2.5 Å, and to H within 2.45, 2.2 and 2.25, and H to O within 1.3.", "film's_making": "The film is modelled by 8 cubic, periodic and stoichiometric cells of 168 atoms, with no surface and no hydrogen of their own. A learned potential cooled each from a melt, at 30 K/ps from 1,900 to 700 K, at no pressure. Most compositions were cooled more slowly, but those like this one then tend to crystallise. r²SCAN relaxed the cells to zero pressure, though a cube keeps a shear stress of about 1 GPa, and aged them: it put a vacancy (neutral, and +2) or a proton at each O, or a hydride beside each metal atom, relaxed, undid that and relaxed again, and kept any form that was over 0.04 eV lower with no O–O or metal–metal bond. A wider search can still find lower ones. A sputtered or ALD film isn't made so, and its structure may differ.", "known_errors": "At three sites in r²SCAN with a whole hole, a 3×3×3 mesh in place of the four k-points changed the cross-section by 1% on average, and moved the edge and peaks by at most 0.1 eV, though a faint peak can come or go. No larger cell was tried, and no second code has repeated a spectrum.", "lab_check": "Six measured peaks of crystalline β-Ga₂O₃, In₂O₃ and Mg(OH)₂ were compared with our nearest ones. On the scale that we had fixed beforehand, from the highest peaks of ZnO and MgO, r²SCAN's with a whole hole were 1.0 eV off on average, or 30% of the peaks' spacing, which misses our bar of 15%. That matched different peaks of MgO, so after seeing the spectra we set the scale here on ZnO alone. On it the miss is 0.5 eV (15%) with a whole hole in either functional, which is no fresh test. Half a hole does as well on the oxides, but gives no separate first peak in the hydroxide. The heights weren't checked, and we found no measured spectrum of a film like these or of a defect.", "series": "O K edges: oxygen vacancies in amorphous In–Zn oxide (In:Zn = 2:1)", "cell": {"name": "cell 5, site 156, from a later search", "atoms_with_no_defect": "In48 Zn24 O96", "side_Å": 12.98, "film's_density_g/cm³": 6.48}, "charge": "+2", "metals_about_the_vacant_site_in_the_perfect_film": "In3", "atoms_within_4_Å_of_the_defect_or_described_below,_by_their_numbers_in_this_cell,_xyz_in_Å": "the vacant site: 0.00 0.00 0.00; O 75: 1.45 -0.12 -1.22; In 46: 1.72 0.36 0.83; O 150: 0.57 -1.57 1.17; In 6: 0.48 -2.01 -0.84; O 138: -1.84 0.59 -1.17; In 0: -2.30 -0.03 0.91; O 122: -1.87 -2.06 -0.14; O 81: 0.71 1.36 2.40; In 36: -0.29 0.60 -2.88; O 86: -0.45 -1.56 -2.62; In 19: -1.40 2.80 -0.64; O 113: -1.64 -0.75 2.68; O 156: -2.12 2.08 1.28; Zn 60: -2.45 -1.42 -1.92; O 97: 3.04 1.93 0.38; In 8: -1.28 -2.81 1.91; O 110: 3.23 -1.12 1.42; O 164: -0.67 2.68 -2.56; Zn 59: 2.83 0.17 -2.72; O 93: -0.04 3.88 0.62", "O": "atom 75", "is": "the most changed O within 4 Å", "neighbours_(and_how_many_O_each_metal_has)": "Zn at 2.06 Å (4 O), In at 2.12 Å (5 O), In at 2.16 Å (5 O), In at 2.52 Å (6 O)", "from_the_defect_Å": 1.9, "in_the_perfect_film": "Zn at 1.97 Å (4 O), Zn at 2.00 Å (4 O), In at 2.16 Å (6 O), In at 2.41 Å (5 O)", "moved_from_there_Å": 1.23, "initial-state_shift_in_r²SCAN_eV": 0.2, "of_which_the_change_from_the_perfect_film_eV": 0.34, "absorption_in_the_perfect_film": {"cross-section_in_Mb_at_every_0.5_eV_from_528_eV": {"r²SCAN, whole hole": "0.00 0.00 0.00 0.00 0.01 0.03 0.11 0.24 0.38 0.55 0.72 0.83 0.77 0.66 0.70 0.85 0.97 1.00 1.00 0.92 0.84 0.76 0.64 0.54 0.42 0.34 0.32 0.34 0.35 0.32 0.31 0.32 0.34 0.34 0.35 0.34 0.32 0.31 0.32 0.34 0.35", "r²SCAN, half a hole": "0.00 0.00 0.00 0.01 0.04 0.10 0.19 0.29 0.41 0.55 0.70 0.76 0.69 0.63 0.73 0.94 1.10 1.15 1.14 1.14 1.15 1.04 0.88 0.71 0.55 0.47 0.46 0.46 0.42 0.38 0.39 0.41 0.42 0.42 0.40 0.37 0.36 0.37 0.38 0.38 0.36", "LAK, whole hole": "0.00 0.00 0.00 0.00 0.01 0.04 0.12 0.26 0.39 0.55 0.70 0.80 0.74 0.66 0.72 0.88 0.94 0.94 0.95 0.87 0.80 0.72 0.61 0.52 0.42 0.33 0.31 0.33 0.33 0.31 0.30 0.32 0.33 0.34 0.34 0.33 0.32 0.31 0.32 0.33 0.34"}, "peaks_in_eV_(and_Mb)": {"r²SCAN, whole hole": "533.6 (0.84), 536.8 (1.00), 544.9 (0.35)", "r²SCAN, half a hole": "533.4 (0.76), 537.8 (1.16), 544.3 (0.42)", "LAK, whole hole": "533.6 (0.80), 536.8 (0.96), 545.0 (0.34)"}, "edge_eV": {"r²SCAN, whole hole": 531.53, "r²SCAN, half a hole": 531.3, "LAK, whole hole": 531.48}, "mean_energy_eV": {"r²SCAN, whole hole": 538.25, "r²SCAN, half a hole": 538.43, "LAK, whole hole": 538.22}}, "absorption_with_the_defect": {"cross-section_in_Mb_at_every_0.5_eV_from_528_eV": {"r²SCAN, whole hole": "0.00 0.00 0.00 0.00 0.02 0.07 0.19 0.42 0.67 0.82 0.83 0.76 0.70 0.69 0.80 0.85 0.83 0.84 0.75 0.66 0.63 0.53 0.42 0.36 0.38 0.40 0.38 0.37 0.42 0.41 0.37 0.36 0.37 0.37 0.38 0.40 0.43 0.43 0.40 0.37 0.40", "r²SCAN, half a hole": "0.00 0.00 0.00 0.01 0.05 0.14 0.29 0.48 0.67 0.82 0.85 0.79 0.76 0.84 0.92 0.92 0.99 1.02 0.94 0.93 0.85 0.65 0.51 0.49 0.51 0.48 0.45 0.49 0.50 0.46 0.43 0.43 0.43 0.43 0.44 0.47 0.48 0.45 0.42 0.43 0.45", "LAK, whole hole": "0.00 0.00 0.00 0.00 0.02 0.08 0.22 0.47 0.71 0.81 0.79 0.74 0.69 0.70 0.80 0.84 0.79 0.81 0.72 0.62 0.58 0.48 0.38 0.34 0.36 0.39 0.38 0.37 0.41 0.40 0.36 0.36 0.37 0.37 0.38 0.40 0.42 0.42 0.39 0.37 0.40"}, "peaks_in_eV_(and_Mb)": {"r²SCAN, whole hole": "532.7 (0.85), 535.4 (0.85), 540.5 (0.40), 542.1 (0.42), 546.2 (0.43)", "r²SCAN, half a hole": "532.8 (0.85), 536.3 (1.03), 541.8 (0.50), 545.7 (0.48)", "LAK, whole hole": "532.6 (0.82), 535.3 (0.85), 542.1 (0.41), 546.2 (0.42)"}, "edge_eV": {"r²SCAN, whole hole": 531.16, "r²SCAN, half a hole": 530.88, "LAK, whole hole": 531.07}, "mean_energy_eV": {"r²SCAN, whole hole": 538.26, "r²SCAN, half a hole": 538.3, "LAK, whole hole": 538.21}}, "change_from_the_perfect_film_eV": {"edge": {"r²SCAN, whole hole": -0.37, "r²SCAN, half a hole": -0.43, "LAK, whole hole": -0.41}, "mean energy": {"r²SCAN, whole hole": 0.01, "r²SCAN, half a hole": -0.13, "LAK, whole hole": -0.01}}, "run_times": ["r²SCAN ground state, with core levels and field gradients, in VASP, 2 runs (167 to 168 atoms): 758 to 785 s each on 16 vCPUs (AMD EPYC, Intel Xeon).", "r²SCAN single point with a core hole, and its absorption at that density, in VASP, 2 runs (167 to 168 atoms): 1,615 to 2,109 s each on 16 vCPUs (Intel Xeon).", "r²SCAN single point with half a core hole, and its absorption at that density, in VASP, 2 runs (167 to 168 atoms): 1,820 to 2,637 s each on 16 vCPUs (AMD EPYC, Intel Xeon).", "LAK single point with a core hole, and its absorption at that density, in VASP, 2 runs (167 to 168 atoms): 1,600 to 2,950 s each on 16 vCPUs (Intel Xeon).", "LAK ground state, with core levels and field gradients, in VASP, 2 runs (167 to 168 atoms): 674 to 845 s each on 16 vCPUs (AMD EPYC, Intel Xeon)."]}